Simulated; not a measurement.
{"formula": "BaFe2O(BO3)2", "space_group": "R32", "property": "refractive index and optical absorption", "method": {"name": "r²SCAN+U by independent particles, moved to HSE06's gap, without excitons, local fields, phonons or spin–orbit coupling", "program": "dft", "known_error": "We have no test on magnets, and in our tests on 54 other crystals with direct gaps over 1.2 eV, it missed the refractive index measured below the gap by 3% on average."}, "notes": ["In a magnet one shift for all transitions is crude, and those within an ion's own shell, which colour many such crystals, are missing. Its magnetic order, with its orbitals, has less symmetry than the given structure, and so adds to any difference between polarisations. Domains, or warmth, would average that part out.", "The onsets share the error of HSE06's gap. In our tests on 44 magnetic insulators of 3d metals, HSE06 missed the measured gap, mostly an edge of absorption, by 0.7 eV on average, and was usually too wide.", "The remaining notes are on the crystal's structure and ground state.", "In our tests on oxides, the gap in r²SCAN with a U missed measured ones by 0.5 eV on average, and was about as often too wide as too narrow.", "r²SCAN+U can choose the wrong magnetic order, or give one to a crystal that really has none."], "caution": "Some of these results are doubtful; see the notes after them.", "structure": {"cell": {"a": 5.148, "c": 25.485}, "sites": [["Ba", "3a", 0, 0, 0], ["Fe", "6c", 0, 0, 0.4303], ["B", "6c", 0, 0, 0.2658], ["O", "3b", 0, 0, 0.5], ["O", "18f", 0.0405, 0.4388, 0.9348]], "relaxed_in": "r²SCAN+U (U = 2.5 eV on Fe)", "starting_structure": "a calculated one from the Alexandria database"}, "values": {"refractive_index_at_long_wavelengths": 1.68, "electronic_permittivity": 2.82, "refractive_index_at_589_nm": 1.71, "refractive_index_at_589_nm_by_polarisation": {"across c": 1.69, "along c": 1.76}, "birefringence_at_long_wavelengths": 0.064, "birefringence_at_589_nm": 0.077, "abbe_number": 27, "onset_of_direct_absorption_at_1_per_μm_eV": 4.63, "onset_above_band_gap_eV": 0.03, "onset_of_direct_absorption_at_10_per_μm_eV": 4.7, "direct_absorption_at_589_nm_per_μm": 0, "efficiency_of_an_ideal_solar_cell_0.5_μm_thick_by_direct_absorption_percent": 0.0}, "ground_state": {"method": "r²SCAN+U", "program": "dft", "energy_above_hull_meV_per_atom": 61, "magnetic_order": "antiferromagnetic"}, "notes_on_the_results": {"notes": ["Every transition is moved up by 1.19 eV, which makes the least direct gap 4.62 eV, as in HSE06. The band gap in HSE06 is 4.60 eV, and without phonons nothing is absorbed between the two.", "The transition across r²SCAN+U's least direct gap is weak: its Kane energy 2|p|²/m is 0.03 eV, as a mean over polarisations (0.03 across c and 0.02 along c). The first transition at that point whose mean Kane energy is 1 eV or more lies 3.04 eV higher. But absorption is strong just above that gap, so the transition across the least direct gap doesn't describe the edge.", "The polarisations' onsets lie close together: their spread, from where one reaches 1 per μm to where all do, is 0.02 eV.", "Up to 12 eV, the mean ε₂, smoothed, has peaks of 2.8 at 5.5 eV, 3.7 at 5.9 eV and 2.6 at 10.2 eV.", "The order of its spins splits polarisations that the given structure makes alike, so the spread of the onsets is unsure, and the birefringence may owe something to that order.", "The remaining notes are on the crystal's structure and ground state.", "In its magnetic order, a distortion shifts atoms by up to 0.01 Å, which is averaged out in the structure that is given."]}, "run_times": {"this_property": ["HSE06 single point with band energies (24 atoms, 16 k-points, bands at 5 k-points, spin-polarised): 92 s on 16 vCPUs (AMD EPYC).", "r²SCAN+U single point with independent-particle optics, 2 runs (24 atoms, 120 k-points, spin-polarised): 53 s (1 k-point for the optics, 70 empty bands) and 22 min (110 empty bands) on 16 vCPUs (AMD EPYC).", "Together these used 6.4 vCPU-hours."]}}